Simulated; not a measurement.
{"material": "perovskite BaTiO₃ with 1 W for Ti and 1 Ba vacancy in 8 formula units, in the lowest arrangement found, stress-free", "wanted": "its permittivity, soft modes and gap, as a capacitor's dielectric", "series": ["perovskite ATiO₃ with 1 W for Ti and 1 A vacancy in 8 formula units, in the lowest arrangement found, stress-free: A changes", "perovskite BaMO₃ with 1 W for M and 1 Ba vacancy in 8 formula units, in the lowest arrangement found, stress-free: M changes"], "method": "Plane-wave PAW DFT in VASP 6.6.1 (a patched build, r10), at 0 K and without spin, in a neutral periodic cell, Ba₇Ti₇WO₂₄. It has a cutoff of 600 eV, mostly the GW potentials, a correction for Pulay stress, and 8 k-points, moved a quarter of a step off Γ. The learned potential PET-MAD searched for distortions from 34 shaken starts, and PBEsol relaxed its lowest 3 minima and went on from the lowest. Each functional relaxed the atoms and the lattice itself, and went on downhill wherever a vibration at Γ was unstable, alone or with a strain, whose stiffness was taken from the learned potential. So only distortions with this cell's period were tried. PBEsol then relaxed the cell again from forms in which some or all of its oppositely polarised chains of octahedra were made parallel, and from the forms into which a field of 1 MV/cm, in any functional, had switched it while storing under a quarter of its work. The other functionals relaxed PBEsol's lowest too, and each kept its own lowest. Force constants are by central differences: along all 114 directions in PBEsol, and along the soft and polar ones (10 in r²SCAN+rVV10 and 17 in the LDA) in the others, with PBEsol's between the rest. Optical permittivities and Born charges are by perturbation theory, which VASP doesn't have for meta-GGAs. So each permittivity that is labelled r²SCAN+rVV10 has that functional's structure and forces, but PBEsol's optical part and Born charges on that structure. For fields of 1 MV/cm, the atoms are relaxed at fixed strain under the field's forces on their zero-field Born charges, with the symmetry that the field leaves. Gaps are on a finer mesh through Γ. A hybrid's is for the r²SCAN+rVV10 structure, as PBEsol's gap there plus the hybrid's change from it on a coarse mesh. The dielectric-dependent hybrid is PBE0 with its share of exact exchange set to 1 over PBEsol's mean optical permittivity there.", "definitions": "Permittivities are relative and at fixed strain, for one domain with classical ions at 0 K, and have no part from moving walls, hopping defects or carriers. a, b and c are the conventional axes of the ideal perovskite structure, as this cell deforms them. Where it shears them, values along a, b and c are along the three perpendicular directions that lie nearest to them. A mean is a third of the trace. A numerical range is for every force constant being 0.1 eV/Å² stiffer or softer, and a permittivity is given as over a value where a direction that carries a dipole is too flat to resolve. The permittivity between two fields is the change in electric displacement over the change in field, each applied to the relaxed cell. An axis's soft mode is the lowest transverse vibration that gives at least a tenth of the ions' permittivity along it, or else the one that gives most. Where several give about a tenth, a slight change in the forces can change which that is. A negative frequency is an imaginary one. A polar distortion is one that allows a polarisation which the ions on their ideal sites wouldn't, and may be only a dopant's off-centring. Shifts are from the nearest ideal sites, less the anions' mean shift. Their polarisation has no part from the electrons, and includes that of the atoms that move around a dopant or vacancy, which isn't ferroelectricity. Space groups hold within 0.012 Å, and coordinations are Hoppe's effective ones. A cell's framework is the bonds of the cations on Ti's sites, up to 1.3 times each one's mean length. The cell counts as its phase while it keeps most of the ideal framework's bonds, gains few others, and keeps roughly its shape, so it may be tilted, distorted, or rebuilt around a dopant.", "known_errors": ["Against measurements, where the first method is judged by marks that were set beforehand. In these checks alone, a cell with any polar distortion counts as having a 1/ε of 0, since none of the measured crystals is ferroelectric.", "1/ε of titanates and KTaO₃ at room temperature, in r²SCAN+rVV10, PBEsol and the LDA: 5 values are off by a mean 46%, 61% and 32%, or with signs −43%, −61% and −12% (mark 20%). That misses. Scored again afterwards, with each polar cell's own permittivity: 5 values are off by a mean 36%, 42% and 32%, or with signs −33%, −41% and −12%.", "1/ε of rutile, titanates and BaZrO₃ under 50 K, in r²SCAN+rVV10, PBEsol and the LDA: 6 values are off by a mean 32%, 49% and 31%, or with signs −27%, −49% and −2.7% (mark 20%). That misses.", "1/ε between undoped oxides or their axes, in r²SCAN+rVV10, PBEsol and the LDA: 20 changes are off by 23%, 24% and 26% of their mean size (mark 50%); the sign is right in 20, 20 and 20 of 20 (mark 80%). That passes. Scored again afterwards, with each polar cell's own permittivity: 20 changes are off by 24%, 26% and 26% of their mean size; the sign is right in 20, 19 and 20 of 20.", "1/ε with doping or alloying, in rutile, perovskites and MgO, where Al in rutile has only a sign, in r²SCAN+rVV10, PBEsol and the LDA: 7 changes are off by 132%, 122% and 136% of their mean size (mark 50%); the sign is right in 8, 5 and 7 of 10 (mark 80%). That misses. Scored again afterwards, with each polar cell's own permittivity: 7 changes are off by 62%, 72% and 63% of their mean size; the sign is right in 8, 6 and 7 of 10.", "Whether a crystal, alloy or strained film is ferroelectric when cold, in r²SCAN+rVV10, PBEsol and the LDA: it's right in 17, 15 and 17 of 19 (mark 80%). That passes.", "SrTiO₃'s permittivity between ±1 MV/cm at room temperature, from a fit that is probably extrapolated, and which of two directions in rutile a field lowers more, in r²SCAN+rVV10, PBEsol and the LDA: 1 value is off by 39%, 54% and 17%, or with signs 39%, 54% and 17% (mark 30%); the sign is right in 1, 1 and 1 of 1 (mark 100%). That misses.", "Undoped oxides' soft modes at room temperature, in r²SCAN+rVV10, PBEsol and the LDA: 11 values are off by a mean 17%, 27% and 15%, or with signs −14%, −27% and −9% (mark 15%). That misses.", "Undoped oxides' lattice constants at room temperature, in r²SCAN+rVV10, PBEsol and the LDA: 12 values are off by a mean 0.2%, 0.3% and 1.2%, or with signs −0.2%, −0.3% and −1.2% (mark 0.5%). That passes.", "Undoped oxides' optical permittivity, which for the first method is PBEsol's on its structure, in r²SCAN+rVV10, PBEsol and the LDA: 7 values are off by a mean 15%, 16% and 15%, or with signs 15%, 16% and 15% (mark 10%). That misses.", "Undoped oxides' gaps, mostly optical ones, in HSE06, the dielectric-dependent hybrid, r²SCAN+rVV10, PBEsol and the LDA: 18 values are off by a mean 8%, 6%, 29%, 42% and 40%, or with signs −2.6%, 3.0%, −29%, −42% and −40% (mark 10%); 11 changes are off by 38%, 20%, 38%, 48% and 43% of their mean size (mark 50%); the sign is right in 10, 11, 10, 9 and 10 of 11 (mark 80%). That passes.", "A ferroelectric cell's permittivity is that of one frozen domain. So a dopant or strain that makes it more polar can lower it here, and yet raise it at room temperature, by bringing the Curie point nearer. No such permittivity has a check against measurements.", "A finer k-mesh moved a soft mode's force constant by up to 0.1 eV/Å² in rutile, anatase and SrTiO₃, which is about 3% of a permittivity of 100, and 30% of one of 1,000. Equivalent axes can differ by as much. Four cases were repeated whole on finer meshes, which moved their gaps by under 1%.", "In the first 63 repeats in Quantum ESPRESSO, with other potentials, PBEsol's 1/ε differed by a median 3%. Soft crystals differed more: KTaO₃'s permittivity was about 330 here and 2,500 there, and BaO's 109 and 75.", "A doped cell is one arrangement, and not an average over them. So the arrangement, and the cell's shape, can decide the sign of a change, and of a trend with the share.", "The learned potential slightly favours polar forms. Of the first 135 cells that were searched again from another seed, two ended lower, by 1 and 4 meV per formula unit. "], "doubts": ["Some of these results are doubtful; see the notes after them."], "static_permittivity_along_a_b_c": {"r²SCAN+rVV10": [113, 113, 113], "PBEsol": [108, 108, 108], "LDA": [90.9, 90.9, 90.9]}, "mean_static_permittivity": {"r²SCAN+rVV10": 113, "PBEsol": 108, "LDA": 90.9}, "principal_static_permittivities": {"r²SCAN+rVV10": [100, 119, 119], "PBEsol": [90.0, 116, 116], "LDA": [67.2, 103, 103]}, "optical_permittivity_along_a_b_c": {"PBEsol on the r²SCAN+rVV10 structure": [5.95, 5.95, 5.95], "PBEsol": [6.03, 6.03, 6.03], "LDA": [6.25, 6.25, 6.25]}, "along c (the most polarisable axis in PBEsol)": {"static_permittivity's_numerical_range": {"r²SCAN+rVV10": [104, 124], "PBEsol": [100, 116], "LDA": [87.7, 94.5]}, "permittivity_between_fields_of_±1_MV_per_cm": {"r²SCAN+rVV10": 133, "PBEsol": 130, "LDA": 117}, "polarisation_gained_in_each_field_uC_per_cm2": {"r²SCAN+rVV10": [17.97, 5.42], "PBEsol": [17.02, 5.9], "LDA": [14.42, 6.18]}, "energy_stored_in_each_field_J_per_cm3": {"r²SCAN+rVV10": [7.48, 2.32], "PBEsol": [7.92, 2.55], "LDA": [7.1, 2.82]}}, "soft_mode_along_a_b_c_per_cm": {"r²SCAN+rVV10": [60, 60, 60], "PBEsol": [67, 67, 67], "LDA": [141, 141, 141]}, "its_share_of_the_ions'_permittivity": {"r²SCAN+rVV10": [0.22, 0.22, 0.22], "PBEsol": [0.18, 0.18, 0.18], "LDA": [0.32, 0.32, 0.32]}, "the_cell's_lowest_and_highest_optical_vibration_per_cm": {"PBEsol": [67, 836]}, "gap_eV": {"r²SCAN+rVV10": 2.24, "PBEsol": 1.85, "LDA": 1.72, "HSE06": 3.27, "dielectric-dependent hybrid": 3.32}, "dielectric-dependent_hybrid's_share_of_exact_exchange": 0.168, "space_group": {"r²SCAN+rVV10": "R3m, whose arrangement is itself polar", "PBEsol": "R3m, whose arrangement is itself polar", "LDA": "R3m, whose arrangement is itself polar"}, "a_b_c_A": {"r²SCAN+rVV10": [3.992, 3.992, 3.992], "PBEsol": [3.979, 3.979, 3.979], "LDA": [3.939, 3.939, 3.939]}, "angles_deg": {"r²SCAN+rVV10": [89.9, 89.9, 89.9], "PBEsol": [89.9, 89.9, 89.9], "LDA": [90.0, 90.0, 90.0]}, "volume_per_formula_unit_A3": {"r²SCAN+rVV10": 63.63, "PBEsol": 62.98, "LDA": 61.12}, "mean_polar_shift_of_Ti_along_a_b_c_A": {"r²SCAN+rVV10": [-0.106, -0.106, -0.106], "PBEsol": [-0.099, -0.099, -0.099], "LDA": [-0.079, -0.079, -0.079]}, "polarisation_of_the_ions'_shifts_by_formal_charges_uC_per_cm2": {"r²SCAN+rVV10": 20.4, "PBEsol": 19.4, "LDA": 15.4}, "mean_angle_at_the_anions_that_join_octahedra_deg": {"r²SCAN+rVV10": 172.8, "PBEsol": 173.1, "LDA": 174.2}, "what_explains_them_in_r²SCAN+rVV10": {"by_element": {"Ba": {"mean_bond_A": 2.814, "shortest_bond_A": 2.696, "coordination": 11.8, "largest_shift_A": 0.14, "mean_PBEsol_born_charge_along_a_b_c_e": [2.79, 2.79, 2.79]}, "Ti": {"mean_bond_A": 1.943, "shortest_bond_A": 1.838, "coordination": 5.0, "largest_shift_A": 0.24, "mean_PBEsol_born_charge_along_a_b_c_e": [6.3, 6.3, 6.3]}, "W": {"mean_bond_A": 1.927, "shortest_bond_A": 1.92, "coordination": 6.0, "largest_shift_A": 0.01, "mean_PBEsol_born_charge_along_a_b_c_e": [8.74, 8.74, 8.74]}, "O": {"largest_shift_A": 0.1, "mean_PBEsol_born_charge_along_a_b_c_e": [-3.02, -3.02, -3.02]}}, "framework's_bonds": {"ideal": 48, "lost": 0, "new": 0}, "valence_edge": {"over_the_mean_potential_at_the_oxygen_cores_eV": 122.29, "elements'_shares": {"O": 0.99}}, "conduction_edge": {"over_the_mean_potential_at_the_oxygen_cores_eV": 124.53, "elements'_shares": {"Ti": 0.56, "W": 0.29, "O": 0.14}}}, "changes": {"from": "perovskite BaTiO₃, stress-free", "1000 over the mean static permittivity": {"r²SCAN+rVV10": -11.6, "PBEsol": -8.6, "LDA": -0.2, "methods_agree_on_the_sign": "too close to tell"}, "the permittivity between fields of ±1 MV/cm along the most polarisable axis": {"r²SCAN+rVV10": 79.6, "PBEsol": 63.6, "LDA": -142.0, "methods_agree_on_the_sign": "no"}, "the gap, in eV": {"r²SCAN+rVV10": -0.51, "PBEsol": -0.47, "LDA": -0.41, "HSE06": -0.6, "dielectric-dependent hybrid": -0.56, "methods_agree_on_the_sign": "yes"}}, "r²SCAN+rVV10_structure": {"cell_A": [[7.985, 0.009, 0.009], [0.009, 7.985, 0.009], [0.009, 0.009, 7.985]], "fractional_positions": {"Ba": "0.0029 0.9943 0.9943; 0.0011 0.9920 0.5011; 0.0011 0.5011 0.9920; 0.4933 0.9933 0.9933; 0.4943 0.9943 0.5029; 0.4943 0.5029 0.9943; 0.4920 0.5011 0.5011", "Ti": "0.2438 0.2439 0.2439; 0.2323 0.2489 0.7323; 0.2323 0.7323 0.2489; 0.2371 0.7371 0.7371; 0.7439 0.2439 0.7438; 0.7439 0.7438 0.2439; 0.7489 0.7323 0.7323", "W": "0.7529 0.2529 0.2529", "O": "0.2508 0.2543 0.0119; 0.9933 0.2490 0.2490; 0.2508 0.0119 0.2543; 0.2555 0.2501 0.5032; 0.0032 0.2501 0.7555; 0.2516 0.0088 0.7516; 0.2516 0.7516 0.0088; 0.0032 0.7555 0.2501; 0.2555 0.5032 0.2501; 0.2558 0.7558 0.5045; 0.0045 0.7558 0.7558; 0.2558 0.5045 0.7558; 0.7520 0.2520 0.0106; 0.5106 0.2520 0.2520; 0.7520 0.0106 0.2520; 0.7490 0.2490 0.4933; 0.5119 0.2543 0.7508; 0.7543 0.0119 0.7508; 0.7543 0.7508 0.0119; 0.5119 0.7508 0.2543; 0.7490 0.4933 0.2490; 0.7501 0.7555 0.5032; 0.5088 0.7516 0.7516; 0.7501 0.5032 0.7555"}}, "notes_on_the_results": {"doubts": ["In r²SCAN+rVV10 and PBEsol a field of 1 MV/cm seems to switch the cell to another polarisation or form, which may even lie slightly lower, so the permittivity between the fields includes that jump, and may not be reversible.", "In the LDA a field of 1 MV/cm polarises it over 50% more than its static permittivity would, so it's probably driven into or near another form, and may not come back.", "In r²SCAN+rVV10, PBEsol and the LDA the cell is polar, so its permittivity may be a frozen ferroelectric's, and far from that at room temperature."]}, "run_times": ["a search with the learned potential PET-MAD (39 atoms): 167 s on 16 vCPUs (Intel Xeon).", "PBEsol relaxation in VASP, 59 runs (39 atoms): 292 to 1,638 s each on 32 vCPUs (AMD EPYC, Intel Xeon).", "PBEsol forces on displaced atoms in VASP, 6 runs (39 atoms): 1,499 to 2,826 s each on 32 vCPUs (AMD EPYC, Intel Xeon).", "r²SCAN+rVV10 relaxation in VASP, 5 runs (39 atoms): 912 to 2,011 s each on 32 vCPUs (AMD EPYC, Intel Xeon).", "PBEsol permittivity and Born charges by perturbation theory in VASP, 4 runs (39 atoms): 1,097 to 2,498 s each on 32 vCPUs (AMD EPYC, Intel Xeon).", "r²SCAN+rVV10 forces on displaced atoms in VASP, 4 runs (39 atoms): 811 to 1,728 s each on 32 vCPUs (AMD EPYC, Intel Xeon).", "r²SCAN+rVV10 relaxation under constant forces in VASP, 11 runs (39 atoms): 1,002 to 1,987 s each on 32 vCPUs (AMD EPYC, Intel Xeon).", "PBEsol relaxation under constant forces in VASP, 5 runs (39 atoms): 411 to 1,282 s each on 32 vCPUs (AMD EPYC, Intel Xeon).", "LDA relaxation in VASP, 3 runs (39 atoms): 679 to 1,205 s each on 32 vCPUs (AMD EPYC).", "LDA forces on displaced atoms in VASP, 8 runs (39 atoms): 237 to 908 s each on 32 vCPUs (AMD EPYC, Intel Xeon).", "LDA permittivity and Born charges by perturbation theory in VASP, 2 runs (39 atoms): 1,486 to 1,641 s each on 32 vCPUs (AMD EPYC).", "LDA relaxation under constant forces in VASP, 4 runs (39 atoms): 507 to 989 s each on 32 vCPUs (AMD EPYC, Intel Xeon).", "r²SCAN+rVV10 levels on a fine mesh in VASP (39 atoms): 1,212 s on 32 vCPUs (AMD EPYC).", "PBEsol levels on a fine mesh in VASP, 2 runs (39 atoms): 572 to 754 s each on 32 vCPUs (AMD EPYC).", "LDA levels on a fine mesh in VASP (39 atoms): 972 s on 32 vCPUs (Intel Xeon).", "HSE06 single point in VASP (39 atoms): 1,806 s on 32 vCPUs (AMD EPYC).", "dielectric-dependent hybrid single point in VASP (39 atoms): 1,360 s on 32 vCPUs (AMD EPYC)."]}